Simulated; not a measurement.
{"fragment": "Ir(acac)3", "formula": "IrC15H21O6", "covered_by": "B*, 4 in the cell, or 2.2 a nm²", "abbreviations": {"acac": "acetylacetonate, C5H7O2"}, "face": "Ir(211)", "about": "Part of a network of reactions for the thermal atomic layer deposition of Ir on itself. The slab was cut from the crystal at rev-vdW-DF2's lattice (a = 3.859 Å), and is 8.5 Å thick, with its lowest 50% of atoms held. It has (111) terraces three atoms wide, between (100) steps. In rev-vdW-DF2's tests of this slab with Cl, CO and an adatom, a finer k-mesh than the energies' moved an energy of adsorption by up to 0.008 eV (0.4%), a wider cell (where the site was the same) by 0.009 eV (0.5%), and more held layers by 0.02 eV (1.2%), where the percentages are of those energies' mean size.", "method": "Plane-wave PAW DFT in our DFT code. rev-vdW-DF2 made the structures and vibrations, from starts that learned potentials proposed, and r²SCAN+rVV10, optB88-vdW and RPBE are single points on those structures. optB88-vdW is close kin to rev-vdW-DF2, so their agreement shows little. RPBE has no dispersion, so it binds large fragments too weakly, to the slab and to each other. A star marks what is adsorbed. Energies are electronic, with no zero-point energy unless they say so. PET-MAD ran with D3 dispersion. The slab is Ir120, with its lowest 60 atoms held, in a cell of 1.82 nm² by 30 Å, with a dipole correction. Its k-mesh is 2×2 shifted for structures and 2×2 shifted for energies, which are extrapolated from a Gaussian smearing of 0.2 eV. Each energy had a search for lower electronic states. rev-vdW-DF2's also tested for a magnet, and the other methods have spin only where it found one. In a bond or a structure the slab's atoms are marked (s) and the layer's (l), and z is from the slab's highest atom under the layer alone. Atoms count as bonded within 1.22 times the sum of their covalent radii plus 0.1 Å, and hollows of different stacking aren't told apart. Wavenumbers are with the slab held still, so by the reduced mass the stretch of a bond to one of its atoms is too low, by up to about half where that atom is much the lighter. The layer is held still too, so the stretch of a heavy atom's bond to one of its light atoms can be several times too low. The layer serves as the surface. Its atoms stay near their places in the lowest arrangement found in which all touch the slab, and none of the slab's moves by over about 1.8 Å. Each energy is taken against that layer alone. Whatever the equation names is added to the whole layer. Whether such a layer would form, or last at a process's temperature, isn't tested here.", "the_layer_alone_in_rev-vdW-DF2": {"copies_by_their_bonds": {"B to 4 Ir": 4}}, "known_errors": ["Against 9 binding energies of H, O and small molecules on Ru, Rh and Ir, derived from measurements, the mean absolute error was 0.33 eV (29% of the mean size) in rev-vdW-DF2, 0.49 (43%) in r²SCAN+rVV10, 0.33 (29%) in optB88-vdW and 0.29 (25%) in RPBE. In rev-vdW-DF2, all of them were too strong. RPBE's error is mostly that of NH₃ and two alkanes, which it binds too weakly or not at all. In rev-vdW-DF2, 7 differences between them of over 0.2 eV (0.61 on average) were 25% off, and 100% had the right sign. So rev-vdW-DF2 missed our pass mark (0.2 eV and 25%, with differences under 50% off and 85% right in sign). Trends between faces are barely tested. No measured case had a halogen, a precursor or a large ligand, or was on Mo or a compound.", "In all 26 whole reactions that were checked against tabulated enthalpies (of metal halides, carbonyls and RuO₄), all four methods put the way from the gaseous precursor to the film too far uphill, by a mean 1.6 to 1.9 eV a molecule (47% to 57% of the mean size). Their spread doesn't show this error, and how it's shared among the steps is unknown.", "That check is of clean faces. Among spectators only two values were checked, water's binding among O on Ru and CO's barrier to burning among O on Rh (with 0.44 of a layer, against the measured 0.5), and the mean absolute error was 0.18 eV (20% of the mean size) in rev-vdW-DF2, 0.33 (37%) in r²SCAN+rVV10, 0.18 (21%) in optB88-vdW and 0.27 (30%) in RPBE. These are too few for a pass.", "A lower arrangement may exist. A fragment that is no step's reactant has seldom had such a start.", "Of 161 random states and tops on covered faces, a search twice as long from another seed found one lower by over 0.1 eV for 29 (18%), by 1.12 eV at most, and only a higher one for 25. It found one for 1 of the 2 that had none.", "In 14 random cases with no spin in the narrower cells, VASP's r²SCAN+rVV10 gave the saddles' heights over their two ends within 0.008 eV of this program's on average (1.0% of their mean size), and 0.04 eV at worst."], "search": "The learned potential PET-MAD relaxed 112 starts, and then 96 changes to the lowest. The starts brought the free molecule down onto the layer, so a lower form may lie behind a barrier. Another learned potential relaxed the lowest again, with more starts. DFT relaxed 4 of the proposed structures.", "reaction": "Ir(acac)3(g) → Ir(acac)3*", "its_energy_eV": {"covered": {"rev-vdW-DF2": -2.99, "r²SCAN+rVV10": -3.72, "optB88-vdW": -3.07, "RPBE": -0.06, "range": "3.66 eV, 149% of their mean size (0.73 eV without RPBE)", "signs": "agree"}, "clean": {"rev-vdW-DF2": -3.22, "r²SCAN+rVV10": -3.99, "optB88-vdW": -3.32, "RPBE": -0.34}}, "rise_from_the_clean_face_eV": {"rev-vdW-DF2": 0.23, "r²SCAN+rVV10": 0.27, "optB88-vdW": 0.25, "RPBE": 0.28, "range": "0.05 eV, 19% of their mean size (0.04 eV without RPBE)", "signs": "agree"}, "in_rev-vdW-DF2": {"bonded": "C to 1 Ir (×3); O to 1 Ir", "bonded_on_the_clean_face": "C to 1 Ir (×3); O to 1 Ir", "bonds_to_the_slab_Å": {"C22–Ir(s)": [2.24], "C36–Ir(s)": [2.2], "C38–Ir(s)": [2.15], "O43–Ir(s)": [2.09]}, "own_bonds_Å": {"C2–C6": 1.5, "Ir1–O7": 2.01, "C6–O7": 1.29, "C6–C8": 1.4, "C8–C10": 1.4, "C10–C11": 1.5, "Ir1–O15": 2.01, "C10–O15": 1.29, "C16–C20": 1.5, "Ir1–O21": 2.02, "C20–O21": 1.27, "C20–C22": 1.45, "C22–C24": 1.45, "C24–C25": 1.5, "Ir1–O29": 2.02, "C24–O29": 1.27, "C30–C34": 1.5, "Ir1–O35": 2.02, "C34–O35": 1.27, "C34–C36": 1.45, "C36–C38": 1.45, "C38–C39": 1.5, "Ir1–O43": 2.03, "C38–O43": 1.41}, "bader_charge_e": 0.1, "bader_charges_e": {"Ir1": 1.57, "C2": 0.03, "C6": 0.72, "O7": -1.06, "C8": -0.05, "C10": 0.73, "C11": 0.03, "O15": -1.05, "C16": 0.01, "C20": 0.77, "O21": -1.06, "C22": -0.13, "C24": 0.78, "C25": 0.01, "O29": -1.05, "C30": 0.01, "C34": 0.79, "O35": -1.04, "C36": -0.11, "C38": 0.41, "C39": 0.03, "O43": -0.98}, "work_function_eV": {"the_layer_alone": 5.61, "with_it": 3.89}, "wavenumbers_cm-1": "23 30 38 50 56 62 63 78 80 96 101 103 114 119 141 172 187 192 199 207 209 220 232 236 237 243 255 264 269 277 298 310 318 337 351 375 420 422 439 452 468 492 512 519 539 595 611 629 643 646 652 683 684 693 776 777 807 822 885 904 917 926 945 971 977 990 993 1005 1005 1009 1010 1016 1016 1018 1021 1094 1162 1189 1194 1221 1234 1264 1336 1336 1338 1345 1350 1352 1382 1387 1397 1401 1403 1405 1405 1415 1416 1421 1422 1426 1432 1432 1454 1465 1475 1500 1519 1528 2912 2916 2924 2938 2953 2958 2978 2982 2990 2991 2994 2998 3009 3014 3019 3031 3041 3046 3056 3057 3111", "structure_Å": "Ir1 0.00 0.00 3.59; C2 1.85 2.54 6.49; H3 2.89 2.42 6.16; H4 1.50 3.50 6.09; H5 1.81 2.56 7.58; C6 1.01 1.43 5.91; O7 1.03 1.38 4.63; C8 0.30 0.57 6.77; H9 0.39 0.77 7.83; C10 -0.52 -0.52 6.40; C11 -1.20 -1.33 7.47; H12 -1.01 -0.94 8.47; H13 -0.85 -2.37 7.41; H14 -2.28 -1.34 7.28; O15 -0.76 -0.92 5.21; C16 -1.83 -3.61 2.44; H17 -1.52 -4.52 1.91; H18 -2.76 -3.21 2.01; H19 -2.04 -3.88 3.50; C20 -0.76 -2.57 2.46; O21 -1.16 -1.38 2.68; C22 0.63 -2.97 2.35; H23 0.78 -4.06 2.39; C24 1.74 -2.26 2.96; C25 3.11 -2.87 2.91; H26 3.79 -2.20 2.36; H27 3.11 -3.84 2.41; H28 3.51 -2.96 3.94; O29 1.65 -1.16 3.59; C30 -2.94 3.05 2.83; H31 -3.49 2.86 3.77; H32 -3.55 2.65 2.00; H33 -2.81 4.12 2.65; C34 -1.63 2.33 2.85; O35 -1.61 1.22 3.46; C36 -0.47 2.96 2.23; H37 -0.41 4.04 2.44; C38 0.77 2.31 1.89; C39 2.11 2.94 2.15; H40 2.37 2.79 3.21; H41 2.09 4.02 1.92; H42 2.88 2.47 1.53; O43 0.81 0.90 1.96; Ir(s) 0.85 -2.64 0.14; Ir(s) -0.23 2.81 0.05; Ir(s) 0.31 0.17 0.06"}, "run_times": ["a search for a fragment's layers with the learned potential PET-MAD (163 atoms): 7,019 s on 16 vCPUs (AMD EPYC).", "anneals by molecular dynamics, and relaxations with a learned potential, and not DFT (124 atoms): 29 s on one shared H100.", "relaxations with a learned potential, and not DFT, 2 runs (124 to 167 atoms): 1 to 78 s each on one shared H100.", "rev-vdW-DF2 relaxation of a slab in our DFT code, 8 runs (124 to 167 atoms): 175 to 1,858 s each on 16 vCPUs (AMD EPYC, Intel Xeon).", "rev-vdW-DF2 single point on a slab in our DFT code, with a search for lower electronic states, 3 runs (124 atoms): 200 to 499 s each on 16 vCPUs (AMD EPYC, Intel Xeon).", "a search for a fragment's poses with the learned potential PET-MAD (167 atoms): 3,929 s on 16 vCPUs (AMD EPYC).", "r²SCAN+rVV10 single point on a slab in our DFT code, with a search for lower electronic states, 2 runs (124 to 167 atoms): 435 to 767 s each on 16 vCPUs (AMD EPYC, Intel Xeon).", "optB88-vdW single point on a slab in our DFT code, with a search for lower electronic states, 2 runs (124 to 167 atoms): 248 to 262 s each on 16 vCPUs (AMD EPYC, Intel Xeon).", "RPBE single point on a slab in our DFT code, with a search for lower electronic states, 2 runs (124 to 167 atoms): 88 to 152 s each on 16 vCPUs (AMD EPYC, Intel Xeon).", "a run of our DFT code that needed more memory (167 atoms): 767 s on 16 vCPUs (AMD EPYC).", "rev-vdW-DF2 single point on a slab in our DFT code, with a search for lower electronic states (167 atoms): 417 s on 32 vCPUs (AMD EPYC).", "rev-vdW-DF2 force constants of an adsorbate by finite differences in our DFT code, 8 runs (167 atoms): 1,471 to 6,872 s each on 16 vCPUs (AMD EPYC, Intel Xeon)."]}